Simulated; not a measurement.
{"formula": "CaCrO4", "space_group": "I4_1/a", "property": "band gap under pressure", "method": {"name": "r²SCAN, from cells of slightly less and more volume with the shape and atoms relaxed, at 0 K", "program": "dft", "known_error": "In our tests of r²SCAN on nine mostly stiff crystals without moments, the gap's dE/d ln V was on average 1.0 eV from the measured one and its dE/dP 7 meV per GPa, though a soft crystal's error per GPa can be many times that."}, "notes": ["The remaining notes are on the crystal's structure and ground state.", "The gap in r²SCAN is typically 20 to 30% too narrow, by our tests."], "caution": "Some of these results are doubtful; see the notes after them.", "values": {"gap_slope_with_pressure_meV_per_GPa": -6.1, "gap_slope_with_log_volume_eV": 0.53, "least_direct_gap_slope_with_log_volume_eV": 0.86, "hydrostatic_bulk_modulus_GPa": 88.1}, "measured": ["Measured on CaCrO4 (I41/amd): bulk modulus 103.7 GPa.", "Measured on CaCrO4 (I41/amd): bulk modulus 103.7 GPa (powder, energy-dispersive X-ray diffraction in a diamond anvil cell)."], "structure": {"origin_choice": 2, "cell": {"a": 5.034, "c": 11.662}, "sites": [["Ca", "4a", 0, 0.25, 0.125], ["Cr", "4b", 0, 0.25, 0.625], ["O", "16f", 0.1232, 0.0064, 0.7025]], "relaxed_in": "r²SCAN", "starting_structure": "a calculated one from the Open Quantum Materials Database"}, "ground_state": {"method": "r²SCAN", "program": "dft", "energy_above_hull_meV_per_atom": 27, "band_gap_eV": 2.45, "magnetic_order": "none"}, "notes_on_the_results": {"notes": ["With 2% less and more volume (steps of 0.02 in ln V), and the shape and atoms relaxed, the pressure changes by +1.86 and −1.67 GPa, which is a bulk modulus of 88.1 GPa. Each 1% of volume changes a by 0.30% and c by 0.41%.", "The r²SCAN gap changes by −11 meV when squeezed and by +10 meV when stretched, so dE/d ln V is 0.53 eV and dE/dP is −6.1 meV per GPa.", "The least direct gap changes by −17 meV when squeezed and by +17 meV when stretched, so its dE/d ln V is 0.86 eV and its dE/dP is −9.7 meV per GPa.", "A slope of under 1 eV in the volume is within the method's error, so even its sign is unsure.", "The remaining notes are on the crystal's structure and ground state.", "The crystal lies 27 meV per atom above another structure of this formula, a measured one (COD 1010939) in space group I4_1/amd."]}, "run_times": {"this_property": ["r²SCAN relaxation in a fixed cell, 5 runs (12 atoms, 256 k-points): from 5 s (1 step) to 11 s (4 steps) on 16 vCPUs, summing to 43 s.", "r²SCAN single point with band energies, 3 runs (12 atoms, 75 k-points, bands at 26 k-points): 8 to 9 s each on 4 vCPUs (Intel Xeon), summing to 26 s.", "Together these used 13 vCPU-minutes."]}}